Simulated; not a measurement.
{"film": "amorphous In–Ga oxide (In:Ga = 1:2)", "defect": "one added F", "series": "Added F atoms in amorphous In–Ga oxide (In:Ga = 1:2), from site to site", "method": "Plane-wave PAW DFT in our DFT code, at the one k-point (¼, ¼, ¼) and at the film's own fixed lattice. r²SCAN found the structures, with the middle of a smooth cutoff at 330 eV in the searches and then at 540 eV. HSE06, DD-PBE0 and HISS are single points at those structures, at 510 eV. DD-PBE0 has 1/ε∞ = 0.284 of exact exchange, by the film's calculated ε∞, and HISS is a double range-separated hybrid. An even number of electrons was relaxed without spin, and then tested for a lower magnetic state in r²SCAN, but not in the hybrids. \"HSE06, relaxed\" is no single point, but has each structure converged again in HSE06. At each charge DFT relaxed starting structures about the site. Where a first round of those gave a form of the wanted sort, with an even number of electrons, a learned potential proposed more. The lowest form of that sort was taken, which needn't be the lowest in the cell. Where hops were searched, it then settled, step by step, into any lower minimum that it reaches with its charge kept, either over less than 0.2 eV or, if that minimum is no hop away, by a way no higher than its lowest hop. The film wasn't annealed about it. Only the ion F⁻ was searched, between the film's atoms or in the place of an O that it pushes out. The first starts lay within about 3.5 Å of the chosen O, and were followed wherever they relaxed to. A formation energy has the Fermi level at the same method's conduction edge, counts F from ½F₂ at rest, and has Kumagai and Oba's correction for a charge's images. The edges are from a 2×2×2 mesh through Γ. Electrons that spread over more than a quarter of the atoms are the band's, and give no value. Atoms' charges and spins, lengths and harmonic wavenumbers are r²SCAN's, the last with all but the defect's own atoms held. A free energy adds the ideal gases, those atoms' modes and an O₂'s spin states, less the chosen O's three modes for each O of the film that those atoms include or replace, and no other change in the film's vibrations or edges. To see whether the glass itself had relaxed, each of r²SCAN's forms was undone and relaxed, which can miss a gain. A form one hop away wasn't, and may include one. It's the end of a hop that was recorded, and others may end lower. In, Ga and Zn count as bonded to O, F or N within 2.65, 2.35 and 2.5 Å, and to Cl within 0.35 more. Two anions are bonded within 2.1 Å, or 2.3 with Cl. A metal's count of O leaves out an added O₂. Its bond to O is broken or made if it passes that length by 0.15 Å on both sides. Coordinates are in Å from the middle of the defect's anions, or from the O that has most of a lone hole, as are a form's distances to the chosen site and to other forms. The film's change leaves out any atom that is added or taken out, with its bonds.", "film's_making": "The film is modelled by 8 cubic, periodic and stoichiometric cells of 180 atoms, with no surface and no hydrogen of their own. A learned potential cooled each from a melt, at 10 K/ps from 1,900 to 700 K, at no pressure. r²SCAN relaxed the cells to zero pressure, though a cube keeps a shear stress of about 1 GPa, and aged them: it put a vacancy (neutral, and +2) or a proton at each O, or a hydride beside each metal atom, relaxed, undid that and relaxed again, and kept any form that was over 0.04 eV lower with no O–O or metal–metal bond. A wider search can still find lower ones. A sputtered or ALD film isn't made so, and its structure may differ.", "known_errors": "At 30 sites of ten such defects in three compositions, r²SCAN's search was repeated with up to twice the starts and other random shakes. Of their 55 forms, 51 kept their energy within 0.05 eV. The other four differed by 0.3 to 0.5 eV (20 to 35% of r²SCAN's mean gap), two each way, so a search can miss a lower form. In cells four times as large, relaxed again in r²SCAN at the lower cutoff and with no new search, 55 formation energies moved by 0.13 eV, and 39 levels by 0.12 (root mean squares; both about 9% of that gap). Those of charged added O, of two holes and of two trapped electrons moved by up to 0.5. At the same structures, 16 r²SCAN levels differed in VASP by 0.04 eV, and 47 formation energies by 0.08 (root mean squares; 3 and 6% of that gap).", "lab_check": "No energy or level of this defect in an amorphous film was compared with a measurement, so those and their trends with composition are unchecked. In crystals, the enthalpies of making ZnF₂ and GaF₃ from their metals' oxides and F₂, with O₂ given off, were compared with measured ones, at 298 K and with r²SCAN's harmonic modes. HSE06's were 2.5% off (0.05 eV for each F; a root mean square), within our bar of 0.2 eV, r²SCAN's and DD-PBE0's 3%, and HISS's 6%. HSE06's gap of amorphous InGaZnO₄ is 21% under measured ones, and DD-PBE0's and HISS's are 8 to 9% over.", "cell": {"atoms": "In24 Ga48 O108", "side_Å": 13.07, "film's_density_g/cm³": 5.82}, "site": "cell 6, site 92, an O that was chosen at random, apart from its cell's others", "cell's_gap_eV": {"r²SCAN": 1.98, "HSE06": 3.03, "DD-PBE0": 4.06, "HISS": 4.0, "HSE06, relaxed": 3.09}, "calculated_static_permittivity_in_the_correction": 12.8, "charges": [{"charge": "−1", "starting_structures": "45", "it_is": "a fluoride ion", "its_anions": [{"atom": "F", "its_metals_(and_how_many_O_each_has)": "Ga at 1.94 Å (4 O), In at 2.28 Å (5 O)", "Bader_charge_e": -0.81}], "from_the_chosen_site_Å": 1.17, "film's_change": {"furthest_move": "O by 1.78 Å", "move_over_0.5_Å": "3 O and 1 Ga", "bonds_broken": "1 In–O and 1 Ga–O", "bonds_made": "1 In–O and 2 Ga–O"}, "atoms_within_3.5_Å_xyz": "F 0.00 0.00 0.00; Ga -1.14 1.31 0.87; In -0.99 -1.18 -1.69; Ga 2.26 -0.44 -0.75; O 1.05 -0.67 -2.32; O -0.58 2.55 -0.36; O -0.11 -2.25 1.49; O -1.47 0.13 2.30; O 2.57 -0.25 1.12; O -2.53 -1.43 -0.36; O 2.41 1.52 -0.96; O -1.26 0.77 -2.67; Ga 1.14 2.79 -0.83; O -2.88 1.23 0.21; In 1.37 -1.26 2.54; In -2.11 -1.79 1.80; O 2.34 -2.35 -0.62; O -0.19 -3.17 -1.42", "its_own_atoms'_wavenumbers_cm⁻¹": [380, 265, 235], "formation_energy_eV": {"r²SCAN": -3.61, "HSE06": -3.63, "DD-PBE0": -4.13, "HISS": -4.29, "HSE06, relaxed": -3.66}, "of_which_the_images'_correction_in_r²SCAN_eV": 0.09, "to_add_for_a_free_energy_eV": {"against": "1 bar of F₂", "100 °C": 0.33}}], "notes": ["At charge −1, the film doesn't go back once the defect is undone, but in r²SCAN stays 0.19 eV over where it began."], "note_on_the_runs": "A run of rough relaxations has up to four, with the time of all and the steps of the longest.", "run_times": ["rough r²SCAN relaxations of a search, in our DFT code, 14 runs (180 to 181 atoms): 67 to 1,728 s each on 4 vCPUs (AMD EPYC, Intel Xeon).", "relaxations with a learned potential, and not DFT (181 atoms): 6 s on one shared H100.", "r²SCAN relaxation and single point, in our DFT code, 3 runs (180 to 181 atoms): 177 to 373 s each on 8 vCPUs (AMD EPYC, Intel Xeon).", "single points in HSE06, DD-PBE0, HISS, with the search for lower states, in our DFT code (181 atoms): 46 s on one H100.", "HSE06 relaxation and single point, in our DFT code, 2 runs (180 to 181 atoms): 22 to 26 s each on one H100.", "r²SCAN force constants by finite differences, in our DFT code, 2 runs (180 to 181 atoms): 207 to 297 s each on 8 vCPUs (AMD EPYC).", "the molecule F₂ in each method, with its modes, in our DFT code (2 atoms): 392 s on 8 vCPUs (Intel Xeon).", "single points in HSE06, DD-PBE0, HISS, with the search for lower states, in our DFT code (180 atoms): 1,153 s on 16 vCPUs (Intel Xeon).", "single points in r²SCAN, HSE06, DD-PBE0, HISS, with the search for lower states, in our DFT code (180 atoms): 3,346 s on 32 vCPUs (AMD EPYC).", "single points in HSE06, with the search for lower states, in our DFT code (180 atoms): 42 s on one H100."]}